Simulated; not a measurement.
{"formula": "C26H18Cl6N2O2", "space_group": "P-1", "property": "orbital make-up of the electronic states", "method": {"name": "r²SCAN+rVV10, with Löwdin's projections of the states", "program": "our DFT code", "known_error": "In our tests on 61 crystals, our DFT code and VASP agreed within 0.05 eV on a centre and 1 point on a share nine times in ten, but another choice of orbitals often changes a share by 10 to 60% of itself, and typically moves a centre by 0.1 eV, or by 0.3 for an early metal's d and 0.7 for a metal's p."}, "notes": ["Our DFT code projects the states on free atoms' orbitals, made orthogonal by Löwdin's method, and our own script averages over energy, so counts and shares are approximate.", "A shell's centre is the mean energy of the middle 80% of its filled states, over all its element's atoms, and its marks are the means around their 10% and 90% points. Its count includes its share of the bonds, so a formally empty shell has one too.", "Energies are from the valence-band top, and states are counted down to −12 eV. A shell may have gaps between its marks, so its centre is a mean and needn't be a level. Weight in a distant band can pull a mark far out, and the centre too.", "The shares of the highest filled and the lowest empty state are means over any states that are degenerate with them. Those within 0.3 eV can differ, since a flatter band nearby can outweigh that state.", "The rest of the states lies in shells that aren't named, such as most elements' outer s, or in no orbital, as between the atoms.", "The remaining notes are on the crystal's structure and ground state.", "In a crystal of molecules, the gap in r²SCAN+rVV10 was typically 35 to 45% narrower than by G₀W₀ in our tests."], "caution": "Some of these results are doubtful; see the notes after them.", "values": {"filled_shells": {"C 2p": {"electrons_per_atom": 2.7, "centre_eV": -5.51, "lower_mark_eV": -9.9, "upper_mark_eV": -1.6}, "H 1s": {"electrons_per_atom": 0.7, "centre_eV": -6.57, "lower_mark_eV": -10.7, "upper_mark_eV": -3.6}, "O 2p": {"electrons_per_atom": 4.2, "centre_eV": -6.39, "lower_mark_eV": -10.6, "upper_mark_eV": -3.2}, "N 2p": {"electrons_per_atom": 3.6, "centre_eV": -4.36, "lower_mark_eV": -9.8, "upper_mark_eV": -2.2}, "Cl 3p": {"electrons_per_atom": 5.1, "centre_eV": -4.11, "lower_mark_eV": -7.6, "upper_mark_eV": -2.6}}, "shares_within_0.3_eV_of_the_valence_band_top_percent": {"C 2p": 89, "N 2p": 9, "O 2p": 1, "the rest": 1}, "shares_within_0.3_eV_of_the_conduction_band_bottom_percent": {"C 2p": 76, "N 2p": 11, "O 2p": 9, "the rest": 4}, "shares_of_the_highest_filled_state_percent": {"C 2p": 87, "N 2p": 11, "O 2p": 1, "the rest": 1}, "shares_of_the_lowest_empty_state_percent": {"C 2p": 76, "N 2p": 11, "O 2p": 9, "Cl 3p": 1, "the rest": 4}}, "structure": {"cell": {"a": 5.529, "b": 10.137, "c": 11.918, "alpha": 71.2, "beta": 91.25, "gamma": 82.15}, "sites": [["C", "2i", 0.0135, 0.1579, 0.379], ["C", "2i", 0.0263, 0.5685, 0.6138], ["C", "2i", 0.0501, 0.3741, 0.9756], ["C", "2i", 0.1361, 0.6086, 0.9527], ["C", "2i", 0.1617, 0.382, 0.326], ["C", "2i", 0.1727, 0.7925, 0.5617], ["C", "2i", 0.1813, 0.2436, 0.324], ["C", "2i", 0.1895, 0.4821, 0.9277], ["C", "2i", 0.1904, 0.6559, 0.5572], ["C", "2i", 0.3175, 0.0659, 0.8131], ["C", "2i", 0.3266, 0.4748, 0.264], ["C", "2i", 0.3614, 0.6091, 0.2536], ["C", "2i", 0.3825, 0.4633, 0.8524], ["H", "2i", 0.0274, 0.0519, 0.375], ["H", "2i", 0.0465, 0.4608, 0.6134], ["H", "2i", 0.0867, 0.277, 0.955], ["H", "2i", 0.2411, 0.6931, 0.9154], ["H", "2i", 0.2655, 0.6803, 0.2939], ["H", "2i", 0.3042, 0.8598, 0.52], ["H", "2i", 0.3256, 0.2047, 0.2777], ["H", "2i", 0.3362, 0.6163, 0.5116], ["H", "2i", 0.3637, 0.1506, 0.8436], ["O", "2i", 0.491, 0.4286, 0.1956], ["N", "2i", 0.4553, 0.3531, 0.8202], ["Cl", "2i", 0.0068, 0.0483, 0.8353], ["Cl", "2i", 0.3694, 0.1147, 0.6594], ["Cl", "2i", 0.5063, 0.9061, 0.8951]], "relaxed_in": "r²SCAN+rVV10", "starting_structure": "a measured one from the Crystallography Open Database"}, "ground_state": {"method": "r²SCAN+rVV10", "program": "our DFT code", "energy_above_hull_meV_per_atom": 297, "magnetic_order": "none"}, "notes_on_the_results": {"notes": ["What a shell has below the lowest energy that is counted, as in the 2s bands of N, O and F, is left out, so its count can be short. That limit may run through a band here, so the marks and centres of H 1s and O 2p may depend on it.", "The remaining notes are on the crystal's structure and ground state.", "Its volume ends 6% smaller than in the measured structure from which it began. The calculation leaves out thermal and zero-point expansion."]}, "run_times": {"this_property": ["Our DFT code, r²SCAN+rVV10 single point with density of states (54 atoms, 45 k-points, 300-point k-mesh for the density of states): 1.7 min on 16 vCPUs (AMD EPYC)."]}}